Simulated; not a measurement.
{"material": "VNi₃ on O-terminated diamond(110)", "family": "contacts to diamond", "design": {"semiconductor": "diamond", "face": "(110)", "contact": "VNi3", "termination": "O"}, "name": "VNi₃ on O-terminated diamond(110)", "semiconductor": "diamond", "semiconductor_face": "(110)", "contact": "VNi3", "contact_structure": "relaxed from COD 1537762", "contact_space_group": "I4/mmm", "spin": "none, so any magnetic order is left out", "terminating_element": "O", "segregated_element": null, "method": "Periodic cells of alternating semiconductor and contact, each with two interfaces and its own orientation of the contact, which takes the strain. The learned potential PET-MAD chose each cell's endings and arrangement. Our DFT code then relaxed all but the semiconductor's middle in r²SCAN (PAW, 480 eV). A barrier joins r²SCAN's Fermi level to the bulk's HSE06 band edges through the electrostatic potential in that middle, with spin–orbit coupling in the valence edge. It and the interface energy are means of the cell's two interfaces. The interface energy is against the bulk semiconductor and the strained contact, whose strain energy is the learned potential's, at the chemical potentials given, which are in the middle of any range that is left free, and against the pure element for any added atoms. That with no reservoir has each cell at the potentials that favour it least, of those that the two crystals allow. A relaxation has settled once its forces are under 0.12 eV/Å and the next step promises under 0.03 eV, or once they are under 0.35 eV/Å and two steps have gained under 0.03 eV.", "check_against_measurements": {"summary": "This method failed its comparison with measurements on such contacts. Against published hole barriers of 38 contacts on bare or terminated diamond, it was 0.62 eV off (root mean square), and 0.31 eV too high on average. The difference between two contacts or terminations was 0.66 eV off, which ties with the 0.67 eV of predicting none. Compounds and interface energies are unchecked. That comparison came before terminated faces were made to keep their order, and a rerun of most of those cases was no better. The calculated gap is 5.30 eV, against a measured 5.47 (as quoted by Baumann and Nemanich, Journal of Applied Physics 83, 2072, 1998). So these values are this method's, and aren't known to be a real contact's.", "properties": {}}, "notes": ["the interface energy includes the added atoms' binding, against their own gas or crystal, so it can be negative", "every interface is clean and at 0 K; the search lets the outer 3 to 4 Å of each crystal mix, which for a reactive metal can take up most or all of the contact, as that may be only 11 Å thick", "the search is short and can miss the lowest arrangement, and the barriers have no image lowering or band bending", "the k-mesh is shifted to leave out the zone's centre, so states at a band's very edge aren't sampled; a negative barrier means that the Fermi level lies in the band, and its size is rough", "VASP supplied the band edges' small steps from the k-mesh to the true extrema, and the spin–orbit shift", "each face has one terminating atom for each of its outer atoms, and the search favoured arrangements that keep that layer on it under the contact"], "electron_barrier_eV": 3.43, "hole_barrier_eV": 1.87, "hse06_band_gap_eV": 5.3, "interface_energy_J_per_m2": -1.26, "interface_energy_with_no_reservoir_J_per_m2": -1.06, "values_are": "means over the cells", "cells_without_a_result": 0, "barrier_standard_error_eV": 0.37, "barrier_standard_error_is": "from the 0.52 eV by which such a contact's cells usually scatter", "chemical_potentials_against_the_elements_eV": {"C": 0.0, "V": -0.45, "Ni": -0.15}, "cells": [{"contact_face": "(101)", "contact_strains_percent": [2.0, -4.9], "area_angstrom2": 53.8, "formula": "C180Ni48O24V20", "electron_barrier_eV": 3.45, "hole_barrier_eV": 1.84, "interface_energy_J_per_m2": -1.41, "k_mesh": [4, 4, 1], "largest_force_eV_per_angstrom": 0.23, "relaxation_settled": true, "thickest_mixed_layer_angstrom": 0.0, "contact_atoms": 68, "contact_atoms_over_3.6_angstrom_from_the_semiconductors": 56, "structure_from_the_learned_potential": {"lattice_angstrom": [[0.0, 7.121, 0.0], [-7.553, 0.0, 0.0], [2.749, -0.49, 35.456]], "species": ["V", "V", "V", "V", "Ni", "Ni", "Ni", "Ni", "Ni", "Ni", "Ni", "Ni", "Ni", "Ni", "Ni", "Ni", "V", "V", "V", "V", "O", "O", "O", "O", "O", "O", "O", "O", "O", "O", "O", "O", "C", "C", "C", "C", "C", "C", "C", "C", "C", "C", "C", "C", "C", "C", "C", "C", "C", "C", "C", "C", "C", "C", "C", "C", "C", "C", "C", "C", "C", "C", "C", "C", "C", "C", "C", "C", "C", "C", "C", "C", "C", "C", "C", "C", "C", "C", "C", "C", "C", "C", "C", "C", "C", "C", "C", "C", "C", "C", "C", "C", "C", "C", "C", "C", "C", "C", "C", "C", "C", "C", "C", "C", "C", "C", "C", "C", "C", "C", "C", "C", "C", "C", "C", "C", "C", "C", "C", "C", "C", "C", "C", "C", "C", "C", "C", "C", "C", "C", "C", "C", "C", "C", "C", "C", "C", "C", "C", "C", "C", "C", "C", "C", "C", "C", "C", "C", "C", "C", "C", "C", "C", "C", "C", "C", "C", "C", "C", "C", "C", "C", "C", "C", "C", "C", "C", "C", "C", "C", "C", "C", "C", "C", "C", "C", "C", "C", "C", "C", "C", "C", "C", "C", "C", "C", "C", "C", "C", "C", "C", "C", "C", "C", "C", "C", "C", "C", "C", "C", "C", "C", "C", "C", "C", "C", "C", "C", "C", "C", "C", "C", "O", "O", "O", "O", "O", "O", "O", "O", "O", "O", "O", "O", "V", "V", "V", "V", "Ni", "Ni", "Ni", "Ni", "Ni", "Ni", "Ni", "Ni", "Ni", "Ni", "Ni", "Ni", "V", "V", "V", "V", "Ni", "Ni", "Ni", "Ni", "Ni", "Ni", "Ni", "Ni", "Ni", "Ni", "Ni", "Ni", "V", "V", "V", "V", "Ni", "Ni", "Ni", "Ni", "Ni", "Ni", "Ni", "Ni", "Ni", "Ni", "Ni", "Ni"], "cartesian_positions_angstrom": [[-4.801, 2.49, -13.972], [-4.801, 6.051, -13.972], [-0.993, 4.251, -13.887], [-0.993, 0.691, -13.887], [-3.278, 4.237, -13.17], [-3.278, 0.676, -13.17], [-7.047, 2.488, -13.066], [-7.046, 6.048, -13.066], [-1.794, 6.049, -12.366], [-1.795, 2.489, -12.366], [-5.573, 4.221, -12.35], [-5.572, 0.66, -12.35], [-4.114, 2.407, -11.775], [-4.112, 5.968, -11.775], [-0.319, 4.317, -11.587], [-0.316, 0.756, -11.587], [-2.606, 0.476, -10.617], [-2.611, 4.036, -10.617], [-6.283, 6.345, -10.45], [-6.287, 2.786, -10.449], [-6.296, 4.571, -9.716], [-6.294, 1.01, -9.72], [-1.28, 1.132, -9.619], [-1.288, 4.684, -9.616], [-3.779, 4.722, -9.54], [-3.774, 1.157, -9.54], [-2.542, 2.871, -9.25], [-2.537, 6.433, -9.25], [-0.002, 6.332, -9.188], [-7.568, 2.779, -9.19], [-5.026, 6.351, -9.184], [-5.03, 2.794, -9.186], [-1.258, 0.832, -8.201], [-6.301, 0.836, -8.206], [-6.3, 4.394, -8.203], [-1.259, 4.397, -8.198], [-3.781, 4.399, -8.162], [-3.779, 0.84, -8.164], [-7.556, 3.565, -8.099], [-7.553, 0.004, -8.108], [-2.519, 3.556, -8.092], [-5.042, 0.012, -8.093], [-2.521, 7.117, -8.092], [-5.042, 3.568, -8.091], [-6.303, 1.798, -6.958], [-1.258, 1.795, -6.956], [-1.251, 5.361, -6.955], [-6.296, 5.355, -6.956], [-3.788, 1.795, -6.946], [-3.787, 5.361, -6.946], [-2.52, 2.655, -6.901], [-7.558, 2.67, -6.886], [-2.518, 6.217, -6.9], [-5.047, 2.668, -6.887], [-5.047, 6.233, -6.889], [-7.547, 6.231, -6.896], [-1.26, 4.454, -5.678], [-6.301, 0.884, -5.679], [-1.256, 0.89, -5.678], [-3.779, 0.888, -5.674], [-3.777, 4.449, -5.676], [-6.299, 4.443, -5.675], [-2.515, 7.123, -5.656], [-2.516, 3.558, -5.655], [-5.038, 3.561, -5.652], [-7.558, 3.564, -5.651], [-7.558, -0.004, -5.654], [-5.039, 7.121, -5.648], [-1.263, 5.352, -4.41], [-1.258, 1.782, -4.41], [-6.298, 1.782, -4.416], [-6.295, 5.343, -4.417], [-3.781, 5.347, -4.413], [-3.776, 1.78, -4.409], [0.002, 6.232, -4.4], [-7.554, 2.674, -4.405], [-2.523, 6.234, -4.404], [-2.518, 2.667, -4.403], [-5.037, 2.671, -4.401], [-5.041, 6.234, -4.396], [0.0, 0.0, -3.147], [-1.259, 4.451, -3.147], [0.0, 3.561, -3.147], [-1.259, 0.89, -3.147], [-5.036, 0.0, -3.147], [-6.294, 4.451, -3.147], [-5.036, 3.561, -3.147], [-6.294, 0.89, -3.147], [-2.518, 0.0, -3.147], [-3.777, 4.451, -3.147], [-2.518, 3.561, -3.147], [-3.777, 0.89, -3.147], [-6.294, 1.78, -1.888], [0.0, 6.231, -1.888], [-6.294, 5.341, -1.888], [0.0, 2.67, -1.888], [-3.777, 1.78, -1.888], [-5.036, 6.231, -1.888], [-3.777, 5.341, -1.888], [-5.036, 2.67, -1.888], [-1.259, 1.78, -1.888], [-2.518, 6.231, -1.888], [-1.259, 5.341, -1.888], [-2.518, 2.67, -1.888], [-5.036, 3.561, -0.629], [-6.294, 0.89, -0.629], [-5.036, 0.0, -0.629], [-6.294, 4.451, -0.629], [-2.518, 3.561, -0.629], [-3.777, 0.89, -0.629], [-2.518, 0.0, -0.629], [-3.777, 4.451, -0.629], [0.0, 3.561, -0.629], [-1.259, 0.89, -0.629], [0.0, 0.0, -0.629], [-1.259, 4.451, -0.629], [-3.777, 5.341, 0.629], [-5.036, 2.67, 0.629], [-3.777, 1.78, 0.629], [-5.036, 6.231, 0.629], [-1.259, 5.341, 0.629], [-2.518, 2.67, 0.629], [-1.259, 1.78, 0.629], [-2.518, 6.231, 0.629], [-6.294, 5.341, 0.629], [-7.553, 2.67, 0.629], [-6.294, 1.78, 0.629], [-7.553, 6.231, 0.629], [-2.518, 0.0, 1.888], [-3.777, 4.451, 1.888], [-2.518, 3.561, 1.888], [-3.777, 0.89, 1.888], [0.0, 0.0, 1.888], [-1.259, 4.451, 1.888], [0.0, 3.561, 1.888], [-1.259, 0.89, 1.888], [-5.036, 0.0, 1.888], [-6.294, 4.451, 1.888], [-5.036, 3.561, 1.888], [-6.294, 0.89, 1.888], [-1.259, 1.78, 3.147], [-2.518, 6.231, 3.147], [-1.259, 5.341, 3.147], [-2.518, 2.67, 3.147], [-6.294, 1.78, 3.147], [-7.553, 6.231, 3.147], [-6.294, 5.341, 3.147], [-7.553, 2.67, 3.147], [-3.777, 1.78, 3.147], [-5.036, 6.231, 3.147], [-3.777, 5.341, 3.147], [-5.036, 2.67, 3.147], [-1.26, 4.452, 4.406], [-3.777, 4.452, 4.402], [0.002, 0.006, 4.4], [-6.291, 0.893, 4.404], [-2.518, 3.565, 4.405], [-5.036, 3.566, 4.408], [-6.298, 4.448, 4.399], [-7.556, 3.559, 4.411], [-1.259, 0.89, 4.402], [-3.778, 0.889, 4.401], [-2.518, 0.005, 4.408], [-5.035, 0.0, 4.408], [-1.259, 5.339, 5.661], [-6.291, 1.781, 5.656], [-3.776, 5.34, 5.654], [-3.776, 1.775, 5.657], [-0.003, 6.232, 5.659], [-6.296, 5.341, 5.653], [-1.265, 1.779, 5.656], [-2.521, 2.671, 5.668], [-0.002, 2.662, 5.669], [-5.034, 6.226, 5.669], [-5.032, 2.666, 5.666], [-2.518, 6.227, 5.666], [-6.295, 0.897, 6.906], [-3.778, 4.456, 6.904], [-6.286, 4.455, 6.903], [-3.777, 0.89, 6.908], [-1.257, 0.895, 6.91], [-1.26, 4.45, 6.912], [-7.55, 0.002, 6.924], [0.008, 3.569, 6.921], [-2.524, 3.568, 6.934], [-5.039, 7.128, 6.93], [-2.516, 0.007, 6.928], [-5.03, 3.564, 6.928], [-6.289, 1.785, 8.143], [-6.29, 5.346, 8.142], [-3.774, 5.342, 8.145], [-3.774, 1.781, 8.146], [-1.262, 1.794, 8.155], [-1.265, 5.351, 8.152], [-0.001, 6.216, 8.2], [0.003, 2.656, 8.192], [-2.519, 6.22, 8.21], [-2.52, 2.659, 8.215], [-5.031, 6.208, 8.209], [-5.03, 2.65, 8.211], [-6.286, 4.453, 9.347], [-6.284, 0.888, 9.344], [-1.259, 0.9, 9.348], [-1.259, 4.463, 9.35], [-3.782, 0.886, 9.356], [-3.78, 4.451, 9.357], [0.005, 0.058, 9.423], [-7.549, 3.619, 9.415], [-2.521, 0.061, 9.46], [-5.035, 0.053, 9.457], [-5.033, 3.62, 9.457], [-2.522, 3.623, 9.464], [-3.783, 1.676, 10.44], [-3.778, 5.242, 10.442], [-6.292, 5.232, 10.441], [-6.295, 1.66, 10.442], [-1.241, 1.581, 10.509], [-1.24, 5.145, 10.511], [0.003, 6.86, 10.802], [-0.0, 3.303, 10.796], [-2.504, 6.892, 10.888], [-2.502, 3.33, 10.89], [-5.032, 3.443, 10.97], [-5.033, 7.004, 10.969], [-5.046, 1.669, 11.705], [-5.044, 5.231, 11.704], [-1.166, 0.427, 11.878], [-1.166, 3.988, 11.878], [-3.451, 3.715, 12.851], [-3.451, 0.155, 12.851], [-7.218, 2.059, 13.039], [-7.217, 5.619, 13.039], [-5.756, 3.802, 13.612], [-5.756, 0.242, 13.612], [-1.979, 5.54, 13.634], [-1.979, 1.979, 13.634], [-4.281, 5.537, 14.326], [-4.281, 1.976, 14.325], [-0.495, 0.227, 14.436], [-0.495, 3.788, 14.436], [-2.78, 3.776, 15.153], [-2.78, 0.216, 15.153], [-6.526, 1.975, 15.234], [-6.526, 5.535, 15.234], [-5.026, 3.761, 15.997], [-1.249, 5.557, 16.01], [-5.026, 0.2, 15.997], [-1.249, 1.996, 16.01], [-3.537, 5.546, 16.736], [-7.3, 0.211, 16.802], [-3.537, 1.985, 16.736], [-7.3, 3.771, 16.802], [-5.785, 5.546, 17.605], [-2.033, 0.208, 17.556], [-5.785, 1.986, 17.605], [-2.033, 3.769, 17.556], [-0.511, 5.548, 18.361], [-4.289, 0.208, 18.359], [-0.511, 1.988, 18.361], [-4.289, 3.768, 18.359], [-6.541, 3.766, 19.165], [-2.789, 5.549, 19.115], [-6.541, 0.206, 19.165], [-2.789, 1.989, 19.115], [-5.038, 5.551, 19.979], [-1.274, 0.205, 19.917], [-5.038, 1.991, 19.979], [-1.274, 3.766, 19.917], [-7.324, 5.538, 20.712], [-3.549, 0.214, 20.72], [-7.324, 1.978, 20.712], [-3.549, 3.774, 20.72]]}, "structure_relaxed_in_r2scan": {"lattice_angstrom": [[0.0, 7.121, 0.0], [-7.553, 0.0, 0.0], [2.665, -0.426, 35.446]], "species": ["V", "V", "V", "V", "Ni", "Ni", "Ni", "Ni", "Ni", "Ni", "Ni", "Ni", "Ni", "Ni", "Ni", "Ni", "V", "V", "V", "V", "O", "O", "O", "O", "O", "O", "O", "O", "O", "O", "O", "O", "C", "C", "C", "C", "C", "C", "C", "C", "C", "C", "C", "C", "C", "C", "C", "C", "C", "C", "C", "C", "C", "C", "C", "C", "C", "C", "C", "C", "C", "C", "C", "C", "C", "C", "C", "C", "C", "C", "C", "C", "C", "C", "C", "C", "C", "C", "C", "C", "C", "C", "C", "C", "C", "C", "C", "C", "C", "C", "C", "C", "C", "C", "C", "C", "C", "C", "C", "C", "C", "C", "C", "C", "C", "C", "C", "C", "C", "C", "C", "C", "C", "C", "C", "C", "C", "C", "C", "C", "C", "C", "C", "C", "C", "C", "C", "C", "C", "C", "C", "C", "C", "C", "C", "C", "C", "C", "C", "C", "C", "C", "C", "C", "C", "C", "C", "C", "C", "C", "C", "C", "C", "C", "C", "C", "C", "C", "C", "C", "C", "C", "C", "C", "C", "C", "C", "C", "C", "C", "C", "C", "C", "C", "C", "C", "C", "C", "C", "C", "C", "C", "C", "C", "C", "C", "C", "C", "C", "C", "C", "C", "C", "C", "C", "C", "C", "C", "C", "C", "C", "C", "C", "C", "C", "C", "C", "C", "C", "C", "C", "C", "O", "O", "O", "O", "O", "O", "O", "O", "O", "O", "O", "O", "V", "V", "V", "V", "Ni", "Ni", "Ni", "Ni", "Ni", "Ni", "Ni", "Ni", "Ni", "Ni", "Ni", "Ni", "V", "V", "V", "V", "Ni", "Ni", "Ni", "Ni", "Ni", "Ni", "Ni", "Ni", "Ni", "Ni", "Ni", "Ni", "V", "V", "V", "V", "Ni", "Ni", "Ni", "Ni", "Ni", "Ni", "Ni", "Ni", "Ni", "Ni", "Ni", "Ni"], "cartesian_positions_angstrom": [[-4.773, 2.454, -13.919], [-4.773, 6.015, -13.919], [-0.978, 4.205, -13.881], [-0.978, 0.645, -13.881], [-3.256, 4.196, -13.132], [-3.256, 0.635, -13.132], [-7.032, 2.45, -13.073], [-7.032, 6.01, -13.074], [-1.783, 6.008, -12.358], [-1.783, 2.447, -12.358], [-5.547, 4.181, -12.358], [-5.547, 0.621, -12.358], [-4.097, 2.361, -11.674], [-4.098, 5.921, -11.674], [-0.302, 4.288, -11.589], [-0.302, 0.727, -11.59], [-2.566, 0.453, -10.654], [-2.565, 4.014, -10.654], [-6.311, 6.344, -10.474], [-6.31, 2.784, -10.473], [-6.297, 4.566, -9.736], [-6.296, 1.004, -9.738], [-1.272, 1.124, -9.61], [-1.271, 4.686, -9.608], [-3.77, 4.696, -9.574], [-3.77, 1.142, -9.576], [-2.522, 2.872, -9.258], [-2.522, 6.428, -9.261], [0.014, 6.314, -9.163], [-7.537, 2.752, -9.163], [-5.052, 6.333, -9.186], [-5.049, 2.777, -9.184], [-1.252, 0.84, -8.206], [-6.292, 0.846, -8.198], [-6.294, 4.404, -8.196], [-1.252, 4.4, -8.204], [-3.779, 4.411, -8.186], [-3.778, 0.846, -8.189], [-7.544, 3.561, -8.101], [-7.542, 0.002, -8.1], [-2.514, 3.555, -8.102], [-5.043, 0.003, -8.109], [-2.512, 7.112, -8.105], [-5.043, 3.565, -8.104], [-6.293, 1.807, -6.96], [-1.254, 1.798, -6.958], [-1.256, 5.361, -6.956], [-6.296, 5.366, -6.957], [-3.774, 1.799, -6.951], [-3.781, 5.363, -6.951], [-2.515, 2.662, -6.902], [-7.549, 2.671, -6.887], [-2.518, 6.222, -6.904], [-5.034, 2.67, -6.89], [-5.042, 6.235, -6.893], [-7.549, 6.234, -6.886], [-1.26, 4.449, -5.676], [-6.293, 0.888, -5.68], [-1.258, 0.888, -5.677], [-3.774, 0.886, -5.676], [-3.775, 4.451, -5.678], [-6.292, 4.446, -5.677], [-2.515, 7.117, -5.661], [-2.518, 3.559, -5.658], [-5.031, 3.56, -5.654], [-7.556, 3.561, -5.652], [-7.552, 0.001, -5.651], [-5.034, 7.122, -5.655], [-1.258, 5.345, -4.412], [-1.261, 1.786, -4.414], [-6.294, 1.784, -4.412], [-6.291, 5.343, -4.411], [-3.774, 5.341, -4.411], [-3.778, 1.782, -4.414], [0.004, 6.234, -4.401], [-7.553, 2.675, -4.4], [-2.517, 6.234, -4.403], [-2.521, 2.674, -4.402], [-5.036, 2.675, -4.401], [-5.032, 6.234, -4.403], [0.0, 0.0, -3.147], [-1.259, 4.451, -3.147], [0.0, 3.561, -3.147], [-1.259, 0.89, -3.147], [-5.036, 0.0, -3.147], [-6.294, 4.451, -3.147], [-5.036, 3.561, -3.147], [-6.294, 0.89, -3.147], [-2.518, 0.0, -3.147], [-3.777, 4.451, -3.147], [-2.518, 3.561, -3.147], [-3.777, 0.89, -3.147], [-6.294, 1.78, -1.888], [0.0, 6.231, -1.888], [-6.294, 5.341, -1.888], [0.0, 2.67, -1.888], [-3.777, 1.78, -1.888], [-5.036, 6.231, -1.888], [-3.777, 5.341, -1.888], [-5.036, 2.67, -1.888], [-1.259, 1.78, -1.888], [-2.518, 6.231, -1.888], [-1.259, 5.341, -1.888], [-2.518, 2.67, -1.888], [-5.036, 3.561, -0.629], [-6.294, 0.89, -0.629], [-5.036, 0.0, -0.629], [-6.294, 4.451, -0.629], [-2.518, 3.561, -0.629], [-3.777, 0.89, -0.629], [-2.518, 0.0, -0.629], [-3.777, 4.451, -0.629], [0.0, 3.561, -0.629], [-1.259, 0.89, -0.629], [0.0, 0.0, -0.629], [-1.259, 4.451, -0.629], [-3.777, 5.341, 0.629], [-5.036, 2.67, 0.629], [-3.777, 1.78, 0.629], [-5.036, 6.231, 0.629], [-1.259, 5.341, 0.629], [-2.518, 2.67, 0.629], [-1.259, 1.78, 0.629], [-2.518, 6.231, 0.629], [-6.294, 5.341, 0.629], [-7.553, 2.67, 0.629], [-6.294, 1.78, 0.629], [-7.553, 6.231, 0.629], [-2.518, 0.0, 1.888], [-3.777, 4.451, 1.888], [-2.518, 3.561, 1.888], [-3.777, 0.89, 1.888], [0.0, 0.0, 1.888], [-1.259, 4.451, 1.888], [0.0, 3.561, 1.888], [-1.259, 0.89, 1.888], [-5.036, 0.0, 1.888], [-6.294, 4.451, 1.888], [-5.036, 3.561, 1.888], [-6.294, 0.89, 1.888], [-1.259, 1.78, 3.147], [-2.518, 6.231, 3.147], [-1.259, 5.341, 3.147], [-2.518, 2.67, 3.147], [-6.294, 1.78, 3.147], [-7.553, 6.231, 3.147], [-6.294, 5.341, 3.147], [-7.553, 2.67, 3.147], [-3.777, 1.78, 3.147], [-5.036, 6.231, 3.147], [-3.777, 5.341, 3.147], [-5.036, 2.67, 3.147], [-1.256, 4.453, 4.406], [-3.774, 4.451, 4.402], [-0.002, 0.002, 4.407], [-6.295, 0.891, 4.404], [-2.514, 3.563, 4.407], [-5.034, 3.564, 4.405], [-6.294, 4.452, 4.405], [-7.552, 3.562, 4.405], [-1.257, 0.894, 4.406], [-3.777, 0.892, 4.407], [-2.516, 0.005, 4.405], [-5.035, 0.001, 4.41], [-1.256, 5.34, 5.662], [-6.296, 1.774, 5.659], [-3.774, 5.34, 5.655], [-3.776, 1.784, 5.658], [0.002, 6.234, 5.672], [-6.295, 5.338, 5.661], [-1.253, 1.781, 5.663], [-2.512, 2.668, 5.672], [0.005, 2.671, 5.67], [-5.036, 6.228, 5.674], [-5.04, 2.668, 5.667], [-2.515, 6.232, 5.67], [-6.291, 0.89, 6.909], [-3.776, 4.451, 6.905], [-6.293, 4.451, 6.912], [-3.773, 0.892, 6.906], [-1.257, 0.896, 6.915], [-1.256, 4.452, 6.917], [-7.551, 0.007, 6.939], [0.003, 3.562, 6.939], [-2.517, 3.564, 6.938], [-5.031, 7.124, 6.94], [-2.515, 0.003, 6.939], [-5.034, 3.563, 6.936], [-6.29, 1.775, 8.149], [-6.287, 5.339, 8.151], [-3.775, 5.338, 8.141], [-3.775, 1.779, 8.142], [-1.256, 1.791, 8.158], [-1.256, 5.351, 8.159], [0.007, 6.214, 8.212], [0.007, 2.65, 8.214], [-2.518, 6.212, 8.216], [-2.517, 2.65, 8.216], [-5.03, 6.204, 8.22], [-5.033, 2.644, 8.219], [-6.278, 4.447, 9.365], [-6.28, 0.889, 9.366], [-1.264, 0.897, 9.358], [-1.261, 4.459, 9.359], [-3.778, 0.891, 9.358], [-3.777, 4.452, 9.358], [0.004, 0.05, 9.443], [-7.547, 3.609, 9.444], [-2.521, 0.049, 9.459], [-5.029, 0.048, 9.455], [-5.026, 3.61, 9.454], [-2.52, 3.609, 9.461], [-3.781, 1.702, 10.42], [-3.78, 5.262, 10.421], [-6.272, 5.239, 10.444], [-6.275, 1.682, 10.444], [-1.251, 1.581, 10.514], [-1.254, 5.144, 10.515], [-0.001, 6.878, 10.828], [-0.001, 3.317, 10.829], [-2.498, 6.887, 10.864], [-2.497, 3.326, 10.867], [-5.024, 3.453, 10.993], [-5.021, 7.012, 10.994], [-5.01, 1.672, 11.729], [-5.008, 5.232, 11.73], [-1.202, 0.441, 11.91], [-1.201, 4.002, 11.911], [-3.457, 3.728, 12.847], [-3.458, 0.168, 12.847], [-7.216, 2.091, 12.931], [-7.215, 5.651, 12.931], [-5.763, 3.83, 13.615], [-5.764, 0.27, 13.615], [-1.975, 5.568, 13.616], [-1.974, 2.007, 13.616], [-4.276, 5.563, 14.33], [-4.276, 2.002, 14.33], [-0.499, 0.256, 14.388], [-0.499, 3.817, 14.388], [-2.775, 3.807, 15.138], [-2.775, 0.246, 15.138], [-6.533, 1.997, 15.176], [-6.533, 5.557, 15.176], [-5.026, 3.789, 15.978], [-1.25, 5.583, 15.985], [-5.026, 0.228, 15.978], [-1.25, 2.023, 15.985], [-3.547, 5.572, 16.737], [-7.314, 0.237, 16.773], [-3.547, 2.012, 16.737], [-7.314, 3.797, 16.773], [-5.814, 5.572, 17.584], [-2.048, 0.235, 17.554], [-5.814, 2.011, 17.584], [-2.048, 3.796, 17.554], [-0.541, 5.572, 18.351], [-4.318, 0.232, 18.351], [-0.541, 2.012, 18.352], [-4.318, 3.792, 18.351], [-6.587, 3.788, 19.15], [-2.822, 5.573, 19.119], [-6.587, 0.228, 19.15], [-2.822, 2.012, 19.119], [-5.09, 5.573, 19.966], [-1.323, 0.227, 19.93], [-5.09, 2.012, 19.966], [-1.323, 3.787, 19.93], [-7.388, 5.563, 20.719], [-3.612, 0.236, 20.725], [-7.388, 2.002, 20.719], [-3.612, 3.796, 20.725]]}}, {"contact_face": "(110)", "contact_strains_percent": [2.0, -0.1], "area_angstrom2": 35.9, "formula": "C120Ni32O16V12", "electron_barrier_eV": 3.4, "hole_barrier_eV": 1.9, "interface_energy_J_per_m2": -1.1, "k_mesh": [6, 4, 1], "largest_force_eV_per_angstrom": 0.336, "relaxation_settled": true, "thickest_mixed_layer_angstrom": 0.0, "contact_atoms": 44, "contact_atoms_over_3.6_angstrom_from_the_semiconductors": 36, "structure_from_the_learned_potential": {"lattice_angstrom": [[5.035, 0.0, 0.0], [0.0, 7.121, 0.0], [-0.005, 3.572, 35.02]], "species": ["V", "V", "Ni", "Ni", "Ni", "Ni", "Ni", "Ni", "Ni", "Ni", "V", "V", "O", "O", "O", "O", "O", "O", "O", "O", "C", "C", "C", "C", "C", "C", "C", "C", "C", "C", "C", "C", "C", "C", "C", "C", "C", "C", "C", "C", "C", "C", "C", "C", "C", "C", "C", "C", "C", "C", "C", "C", "C", "C", "C", "C", "C", "C", "C", "C", "C", "C", "C", "C", "C", "C", "C", "C", "C", "C", "C", "C", "C", "C", "C", "C", "C", "C", "C", "C", "C", "C", "C", "C", "C", "C", "C", "C", "C", "C", "C", "C", "C", "C", "C", "C", "C", "C", "C", "C", "C", "C", "C", "C", "C", "C", "C", "C", "C", "C", "C", "C", "C", "C", "C", "C", "C", "C", "C", "C", "C", "C", "C", "C", "C", "C", "C", "C", "C", "C", "C", "C", "C", "C", "C", "C", "C", "C", "C", "C", "O", "O", "O", "O", "O", "O", "O", "O", "V", "V", "Ni", "Ni", "Ni", "Ni", "Ni", "Ni", "Ni", "Ni", "V", "V", "Ni", "Ni", "Ni", "Ni", "V", "V", "Ni", "Ni", "Ni", "Ni", "Ni", "Ni", "V", "V", "Ni", "Ni", "Ni", "Ni", "Ni", "Ni"], "cartesian_positions_angstrom": [[1.263, 3.158, -14.444], [3.781, 6.718, -14.444], [1.264, 6.747, -14.406], [3.781, 3.187, -14.406], [5.01, 1.369, -13.309], [2.492, 4.93, -13.31], [2.552, 1.369, -13.31], [0.034, 4.93, -13.31], [1.262, 3.078, -12.008], [3.781, 6.638, -12.01], [1.261, 6.924, -11.696], [3.777, 3.362, -11.699], [1.256, 1.561, -10.931], [1.257, 5.27, -10.932], [3.77, 1.707, -10.94], [3.776, 5.12, -10.934], [2.583, 7.048, -10.426], [4.975, 7.047, -10.424], [0.057, 3.486, -10.424], [2.461, 3.491, -10.424], [1.261, 5.427, -9.481], [1.259, 1.819, -9.474], [3.773, 1.859, -9.49], [3.776, 5.379, -9.479], [5.022, 6.228, -9.356], [0.008, 2.664, -9.355], [2.533, 6.233, -9.354], [2.506, 2.671, -9.356], [3.777, 4.419, -8.223], [1.255, 4.443, -8.214], [1.258, 0.859, -8.219], [3.776, 0.883, -8.217], [0.009, 3.556, -8.149], [2.526, 0.006, -8.148], [2.507, 3.563, -8.151], [5.025, 0.003, -8.152], [3.775, 5.344, -6.946], [1.26, 5.352, -6.936], [1.259, 1.778, -6.936], [3.776, 1.793, -6.94], [0.005, 2.672, -6.91], [2.513, 2.674, -6.914], [2.52, 6.238, -6.914], [-0.004, 6.237, -6.913], [3.778, 4.453, -5.679], [1.257, 4.452, -5.673], [3.778, 0.894, -5.676], [2.517, 3.562, -5.664], [0.001, 3.561, -5.664], [1.26, 0.887, -5.671], [-0.0, -0.003, -5.66], [2.52, -0.004, -5.662], [-0.002, 6.233, -4.406], [3.776, 1.781, -4.409], [1.257, 5.34, -4.408], [2.52, 2.677, -4.404], [3.78, 5.332, -4.407], [2.521, 6.23, -4.406], [5.034, 2.677, -4.408], [1.261, 1.786, -4.412], [0.0, 0.0, -3.147], [3.777, 4.451, -3.147], [0.0, 3.561, -3.147], [3.777, 0.89, -3.147], [2.518, 0.0, -3.147], [1.259, 4.451, -3.147], [2.518, 3.561, -3.147], [1.259, 0.89, -3.147], [1.259, 1.78, -1.888], [0.0, 6.231, -1.888], [1.259, 5.341, -1.888], [0.0, 2.67, -1.888], [3.777, 1.78, -1.888], [2.518, 6.231, -1.888], [3.777, 5.341, -1.888], [2.518, 2.67, -1.888], [2.518, 3.561, -0.629], [1.259, 0.89, -0.629], [2.518, 0.0, -0.629], [1.259, 4.451, -0.629], [0.0, 3.561, -0.629], [3.777, 0.89, -0.629], [0.0, 0.0, -0.629], [3.777, 4.451, -0.629], [3.777, 5.341, 0.629], [2.518, 2.67, 0.629], [3.777, 1.78, 0.629], [2.518, 6.231, 0.629], [1.259, 5.341, 0.629], [0.0, 2.67, 0.629], [1.259, 1.78, 0.629], [0.0, 6.231, 0.629], [0.0, 0.0, 1.888], [3.777, 4.451, 1.888], [0.0, 3.561, 1.888], [3.777, 0.89, 1.888], [2.518, 0.0, 1.888], [1.259, 4.451, 1.888], [2.518, 3.561, 1.888], [1.259, 0.89, 1.888], [1.259, 1.78, 3.147], [0.0, 6.231, 3.147], [1.259, 5.341, 3.147], [0.0, 2.67, 3.147], [3.777, 1.78, 3.147], [2.518, 6.231, 3.147], [3.777, 5.341, 3.147], [2.518, 2.67, 3.147], [5.032, -0.001, 4.395], [2.515, -0.003, 4.404], [2.52, 3.557, 4.401], [3.774, 4.448, 4.411], [-0.001, 3.566, 4.404], [1.263, 4.451, 4.414], [1.256, 0.889, 4.416], [3.774, 0.888, 4.407], [5.033, 6.238, 5.642], [2.516, 6.23, 5.654], [2.513, 2.667, 5.652], [3.778, 5.346, 5.672], [-0.01, 2.67, 5.652], [1.252, 5.348, 5.679], [1.25, 1.785, 5.678], [3.769, 1.776, 5.674], [-0.015, 0.002, 6.885], [2.503, 3.571, 6.878], [2.515, -0.001, 6.89], [0.005, 3.566, 6.888], [3.774, 4.425, 6.952], [1.253, 4.45, 6.96], [1.256, 0.867, 6.953], [3.765, 0.88, 6.957], [5.024, 6.23, 8.096], [2.497, 2.673, 8.088], [2.53, 6.231, 8.097], [0.009, 2.671, 8.093], [1.25, 1.816, 8.217], [3.776, 5.376, 8.215], [1.261, 5.425, 8.232], [3.772, 1.865, 8.224], [2.448, 3.494, 9.16], [4.977, 7.053, 9.162], [0.055, 3.49, 9.161], [2.578, 7.058, 9.163], [1.254, 5.27, 9.684], [3.779, 5.124, 9.675], [1.251, 1.563, 9.676], [3.772, 1.709, 9.678], [1.259, 6.93, 10.436], [3.772, 3.368, 10.433], [1.258, 3.09, 10.74], [3.78, 6.65, 10.74], [2.548, 1.381, 12.042], [5.006, 1.382, 12.042], [0.03, 4.941, 12.042], [2.489, 4.942, 12.042], [3.776, 3.198, 13.136], [1.259, 6.759, 13.137], [1.258, 3.169, 13.178], [3.776, 6.73, 13.178], [2.522, 1.406, 14.443], [0.004, 4.967, 14.443], [-0.004, 1.406, 14.443], [2.514, 4.967, 14.443], [3.776, 3.185, 15.621], [1.258, 6.746, 15.621], [3.777, 6.744, 15.665], [1.26, 3.184, 15.666], [0.0, 1.404, 16.876], [2.518, 4.965, 16.876], [2.518, 1.404, 16.877], [0.001, 4.964, 16.877], [1.258, 3.186, 18.13], [3.776, 6.746, 18.13], [1.26, 6.744, 18.088], [3.778, 3.184, 18.088], [2.513, 1.407, 19.31], [-0.005, 4.968, 19.31], [0.004, 1.406, 19.31], [2.522, 4.967, 19.31]]}, "structure_relaxed_in_r2scan": {"lattice_angstrom": [[5.035, 0.0, 0.0], [0.0, 7.121, 0.0], [-0.001, 3.549, 34.982]], "species": ["V", "V", "Ni", "Ni", "Ni", "Ni", "Ni", "Ni", "Ni", "Ni", "V", "V", "O", "O", "O", "O", "O", "O", "O", "O", "C", "C", "C", "C", "C", "C", "C", "C", "C", "C", "C", "C", "C", "C", "C", "C", "C", "C", "C", "C", "C", "C", "C", "C", "C", "C", "C", "C", "C", "C", "C", "C", "C", "C", "C", "C", "C", "C", "C", "C", "C", "C", "C", "C", "C", "C", "C", "C", "C", "C", "C", "C", "C", "C", "C", "C", "C", "C", "C", "C", "C", "C", "C", "C", "C", "C", "C", "C", "C", "C", "C", "C", "C", "C", "C", "C", "C", "C", "C", "C", "C", "C", "C", "C", "C", "C", "C", "C", "C", "C", "C", "C", "C", "C", "C", "C", "C", "C", "C", "C", "C", "C", "C", "C", "C", "C", "C", "C", "C", "C", "C", "C", "C", "C", "C", "C", "C", "C", "C", "C", "O", "O", "O", "O", "O", "O", "O", "O", "V", "V", "Ni", "Ni", "Ni", "Ni", "Ni", "Ni", "Ni", "Ni", "V", "V", "Ni", "Ni", "Ni", "Ni", "V", "V", "Ni", "Ni", "Ni", "Ni", "Ni", "Ni", "V", "V", "Ni", "Ni", "Ni", "Ni", "Ni", "Ni"], "cartesian_positions_angstrom": [[1.26, 3.198, -14.408], [3.778, 6.758, -14.408], [1.26, 6.773, -14.389], [3.778, 3.212, -14.389], [5.025, 1.402, -13.291], [2.507, 4.963, -13.291], [2.531, 1.403, -13.291], [0.013, 4.964, -13.291], [1.26, 3.133, -11.939], [3.777, 6.693, -11.939], [1.26, 6.948, -11.717], [3.778, 3.387, -11.718], [1.26, 1.572, -10.93], [1.263, 5.291, -10.93], [3.785, 1.731, -10.93], [3.776, 5.133, -10.932], [2.568, 7.066, -10.408], [4.986, 7.068, -10.409], [0.05, 3.508, -10.41], [2.469, 3.51, -10.409], [1.257, 5.419, -9.476], [1.26, 1.809, -9.464], [3.776, 1.858, -9.477], [3.778, 5.37, -9.468], [5.02, 6.234, -9.351], [0.015, 2.67, -9.355], [2.533, 6.231, -9.351], [2.503, 2.672, -9.353], [3.776, 4.422, -8.215], [1.256, 4.442, -8.21], [1.255, 0.856, -8.215], [3.776, 0.875, -8.216], [0.008, 3.561, -8.148], [2.524, -0.001, -8.143], [2.507, 3.564, -8.148], [5.024, -0.004, -8.141], [3.772, 5.341, -6.932], [1.254, 5.35, -6.929], [1.255, 1.78, -6.938], [3.773, 1.793, -6.943], [0.001, 2.674, -6.91], [2.509, 2.673, -6.914], [2.517, 6.234, -6.905], [-0.008, 6.233, -6.903], [3.773, 4.441, -5.669], [1.257, 4.446, -5.665], [3.775, 0.894, -5.674], [2.513, 3.554, -5.661], [-0.001, 3.556, -5.655], [1.256, 0.884, -5.671], [-0.007, -0.004, -5.651], [2.52, -0.0, -5.655], [-0.001, 6.229, -4.398], [3.776, 1.781, -4.408], [1.261, 5.346, -4.407], [2.516, 2.67, -4.405], [3.774, 5.342, -4.411], [2.518, 6.234, -4.402], [5.037, 2.667, -4.402], [1.26, 1.778, -4.408], [0.0, 0.0, -3.147], [3.777, 4.451, -3.147], [0.0, 3.561, -3.147], [3.777, 0.89, -3.147], [2.518, 0.0, -3.147], [1.259, 4.451, -3.147], [2.518, 3.561, -3.147], [1.259, 0.89, -3.147], [1.259, 1.78, -1.888], [0.0, 6.231, -1.888], [1.259, 5.341, -1.888], [0.0, 2.67, -1.888], [3.777, 1.78, -1.888], [2.518, 6.231, -1.888], [3.777, 5.341, -1.888], [2.518, 2.67, -1.888], [2.518, 3.561, -0.629], [1.259, 0.89, -0.629], [2.518, 0.0, -0.629], [1.259, 4.451, -0.629], [0.0, 3.561, -0.629], [3.777, 0.89, -0.629], [0.0, 0.0, -0.629], [3.777, 4.451, -0.629], [3.777, 5.341, 0.629], [2.518, 2.67, 0.629], [3.777, 1.78, 0.629], [2.518, 6.231, 0.629], [1.259, 5.341, 0.629], [0.0, 2.67, 0.629], [1.259, 1.78, 0.629], [0.0, 6.231, 0.629], [0.0, 0.0, 1.888], [3.777, 4.451, 1.888], [0.0, 3.561, 1.888], [3.777, 0.89, 1.888], [2.518, 0.0, 1.888], [1.259, 4.451, 1.888], [2.518, 3.561, 1.888], [1.259, 0.89, 1.888], [1.259, 1.78, 3.147], [0.0, 6.231, 3.147], [1.259, 5.341, 3.147], [0.0, 2.67, 3.147], [3.777, 1.78, 3.147], [2.518, 6.231, 3.147], [3.777, 5.341, 3.147], [2.518, 2.67, 3.147], [5.028, -0.0, 4.403], [2.517, -0.004, 4.399], [2.517, 3.555, 4.403], [3.779, 4.443, 4.413], [0.005, 3.556, 4.401], [1.261, 4.448, 4.408], [1.258, 0.886, 4.411], [3.77, 0.895, 4.418], [5.036, 6.232, 5.652], [2.523, 6.234, 5.652], [2.508, 2.676, 5.658], [3.78, 5.342, 5.679], [-0.0, 2.672, 5.652], [1.262, 5.346, 5.677], [1.255, 1.778, 5.682], [3.77, 1.794, 5.687], [-0.011, -0.004, 6.888], [2.511, 3.57, 6.889], [2.526, 0.002, 6.892], [0.009, 3.56, 6.889], [3.78, 4.426, 6.962], [1.258, 4.442, 6.961], [1.254, 0.857, 6.964], [3.78, 0.876, 6.958], [5.025, 6.227, 8.091], [2.502, 2.676, 8.089], [2.535, 6.231, 8.097], [0.012, 2.666, 8.093], [1.262, 1.814, 8.212], [3.78, 5.372, 8.216], [1.262, 5.417, 8.229], [3.77, 1.859, 8.221], [2.471, 3.501, 9.152], [4.99, 7.056, 9.151], [0.048, 3.499, 9.152], [2.565, 7.067, 9.153], [1.257, 5.278, 9.682], [3.778, 5.12, 9.678], [1.26, 1.558, 9.675], [3.778, 1.72, 9.675], [1.259, 6.936, 10.464], [3.777, 3.376, 10.463], [1.259, 3.12, 10.683], [3.777, 6.682, 10.684], [2.53, 1.391, 12.036], [5.024, 1.391, 12.037], [0.012, 4.952, 12.037], [2.507, 4.952, 12.036], [3.777, 3.2, 13.135], [1.26, 6.761, 13.135], [1.259, 3.186, 13.153], [3.777, 6.747, 13.153], [2.521, 1.411, 14.428], [0.003, 4.971, 14.428], [-0.002, 1.411, 14.428], [2.516, 4.971, 14.428], [3.778, 3.187, 15.622], [1.26, 6.748, 15.622], [3.778, 6.75, 15.651], [1.26, 3.19, 15.651], [0.001, 1.407, 16.864], [2.519, 4.968, 16.864], [2.519, 1.407, 16.864], [0.001, 4.968, 16.864], [1.26, 3.187, 18.106], [3.778, 6.748, 18.106], [1.26, 6.75, 18.077], [3.778, 3.19, 18.077], [2.516, 1.411, 19.3], [-0.002, 4.972, 19.3], [0.003, 1.411, 19.3], [2.521, 4.971, 19.3]]}}], "notes_on_the_results": {"notes": ["the search could add or remove atoms at the chemical potentials given, as if from a reservoir, and the interface energy includes what that gained; had the two crystals been their only source, with pure elements left over, the same cells would give −1.06 J/m², or less if those elements reacted in turn"]}, "run_times": ["structure search with the learned potential PET-MAD, 4 runs (180 to 272 atoms): 1,761 to 2,263 s each on 16 vCPUs (AMD EPYC).", "r²SCAN relaxation in our DFT code, 2 runs (180 to 272 atoms): 574 to 756 s each on 16 vCPUs (Intel Xeon).", "r²SCAN single point in our DFT code, 2 runs (180 to 272 atoms): 818 to 2,379 s each on 16 vCPUs (AMD EPYC)."]}